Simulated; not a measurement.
{"formula": "YNiP2", "space_group": "I-4m2", "property": "orbital make-up of the electronic states", "method": {"name": "r²SCAN, with Löwdin's projections of the states", "program": "our DFT code", "known_error": "In our tests on 61 crystals, our DFT code and VASP agreed within 0.05 eV on a centre and 1 point on a share nine times in ten, but another choice of orbitals often changes a share by 10 to 60% of itself, and typically moves a centre by 0.1 eV, or by 0.3 for an early metal's d and 0.7 for a metal's p."}, "notes": ["Our DFT code projects the states on free atoms' orbitals, made orthogonal by Löwdin's method, and our own script averages over energy, so counts and shares are approximate.", "A shell's centre is the mean energy of the middle 80% of its filled states, over all its element's atoms, and its marks are the means around their 10% and 90% points. Its count includes its share of the bonds, so a formally empty shell has one too.", "Energies are from the Fermi level, and states are counted down to −12 eV, or −17 for Y 4d and P 3p. A shell may have gaps between its marks, so its centre is a mean and needn't be a level. Weight in a distant band can pull a mark far out, and the centre too.", "Densities of states are of both spins, and are converged to about 5%, except beside narrow peaks and in dips. Those at the Fermi level are averaged over about 0.1 eV, so beside a steep edge they take in its tail.", "The rest of the states lies in shells that aren't named, such as most elements' outer s, or in no orbital, as between the atoms. Most metals' empty p shells aren't projected on, so their neighbours' counts and shares take in part of that weight.", "The d shell of Y is wide enough to take in part of the neighbours' states, so its weight in the filled states and at the Fermi level can be too high."], "values": {"filled_shells": {"Y 4d": {"electrons_per_atom": 2.2, "centre_eV": null, "lower_mark_eV": null, "upper_mark_eV": -0.6}, "Ni 3d": {"electrons_per_atom": 8.8, "centre_eV": -2.45, "lower_mark_eV": -4.4, "upper_mark_eV": -1.1}, "P 3p": {"electrons_per_atom": 3.7, "centre_eV": -3.93, "lower_mark_eV": -6.8, "upper_mark_eV": -1.1}}, "states_at_the_fermi_level_per_eV_per_atom": 0.31, "mean_states_per_eV_per_atom_in_ranges_from_the_fermi_level": {"−1.5 to 0 eV": 0.59, "−0.3 to 0 eV": 0.34, "0 to 0.3 eV": 0.29, "0 to 1.5 eV": 0.26}, "shares_at_the_fermi_level_percent": {"P 3p": 37, "Ni 3d": 27, "Y 4d": 27, "the rest": 9}, "states_at_the_fermi_level_per_eV_per_atom_of_its_element": {"Y 4d": 0.33, "Ni 3d": 0.34, "P 3p": 0.23}}, "structure": {"cell": {"a": 3.81, "c": 9.13}, "sites": [["Y", "2a", 0, 0, 0], ["Ni", "2c", 0, 0.5, 0.25], ["P", "4e", 0, 0, 0.3745]], "relaxed_in": "r²SCAN", "starting_structure": "a calculated one from the Alexandria database"}, "ground_state": {"method": "r²SCAN", "program": "our DFT code", "energy_above_hull_meV_per_atom": 34, "magnetic_order": "none"}, "notes_on_the_results": {"notes": ["Part of Y 4d lies far down, among the s bands, which pull its lower mark down to −10.5 eV, and can pull its centre too, which comes out at −3.39 eV, so neither is given as a value.", "Within 1.5 eV of the Fermi level the density of states, per eV and atom and averaged over about 0.1 eV, is highest (1.12) at the lower end of that range. Within 1.5 eV of the Fermi level it is lowest (0.16) at +0.70 eV."]}, "run_times": {"this_property": ["Our DFT code, r²SCAN single point with density of states (4 atoms, 10×10×10 k-mesh, 19×19×19 k-mesh for the density of states): 43 s on 4 vCPUs (AMD EPYC)."]}}